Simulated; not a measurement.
{"material": "a (100) superlattice of rutile TiO₂ and GeO₂, with 7 and 1 planes of cations in turn, stress-free", "wanted": "its energy against competing phases", "series": ["a (100) superlattice of rutile TiO₂ and another oxide, with 7 and 1 planes of cations in turn, stress-free: that oxide changes", "a (hkl) superlattice of rutile TiO₂ and GeO₂, with 7 and 1 planes of cations in turn, stress-free: the layers' plane changes", "a (100) superlattice of rutile TiO₂ and GeO₂, stress-free: the number of planes of each changes"], "method": "Plane-wave PAW DFT in VASP 6.6.1 (a patched build, r10), at 0 K and without spin, in a neutral periodic cell, Ti₁₄Ge₂O₃₂. It has a cutoff of 600 eV, mostly the GW potentials, a correction for Pulay stress, and 24 k-points, moved a quarter of a step off Γ. The learned potential PET-MAD searched for distortions from 34 shaken starts, and PBEsol relaxed its lowest minimum. Each functional relaxed the atoms and the lattice itself, and went on downhill wherever a vibration at Γ was unstable, alone or with a strain, whose stiffness was taken from the learned potential. So only distortions with this cell's period were tried. Each other phase has its own search and relaxations, in a cell and on a k-mesh of its own. HSE06's energies are for the r²SCAN+rVV10 structures, as PBEsol's on a fine k-mesh plus the hybrid's change from it on a coarse one.", "definitions": "A formula unit is that of the undoped host, TiO₂, with its share of any added or missing atoms. Energies have no zero-point or thermal part, and no surfaces. A cell's framework is the bonds of the cations on Ti's sites, up to 1.3 times each one's mean length. The cell counts as its phase while it keeps most of the ideal framework's bonds, gains few others, and keeps roughly its shape, so it may be tilted, distorted, or rebuilt around a dopant. Coordinations are Hoppe's effective ones. Other compounds of these elements, which weren't tried, may lie lower.", "known_errors": ["Against measurements, where the first method is judged by marks that were set beforehand.", "The enthalpy from undoped rutile to anatase, brookite and α-PbO₂-type TiO₂, in r²SCAN+rVV10, PBEsol, the LDA and HSE06: 3 changes are off by 169%, 287%, 240% and 305% of their mean size (mark 50%); the sign is right in 0, 0, 0 and 0 of 3 (mark 100%). That misses.", "No superlattice has a check against measurements.", "No energy of splitting has a check against measurements.", "In four cases, finer k-meshes moved these energies by up to 1.5 meV per formula unit (6% of that difference), and HSE06's by up to 4 meV (1% of that one).", "The learned potential slightly favours polar forms. Of the first 135 cells that were searched again from another seed, two ended lower, by 1 and 4 meV per formula unit. "], "a_formula_unit_could_split_into": {"rutile TiO₂": 0.875, "rutile GeO₂": 0.125}, "its energy over the compounds into which it could split, in meV per formula unit": {"r²SCAN+rVV10": 6.1, "PBEsol": 1.5, "LDA": 2.2, "HSE06": 8.1, "methods_agree_on_the_sign": "too close to tell"}, "each_phase_in_r²SCAN+rVV10": {"rutile": {"space_group": "P2/m", "a_b_c_A": [4.569, 4.562, 2.939], "volume_per_formula_unit_A3": 30.63, "mean_bond_A_and_coordination": {"Ti": [1.952, 6.0], "Ge": [1.905, 6.0]}, "framework's_bonds": {"ideal": 96, "lost": 0, "new": 0}, "largest_shift_from_an_ideal_site_A": 0.09, "HSE06_gap_eV": 3.33}, "rutile TiO₂": {"space_group": "P4_2/mnm", "a_b_c_A": [4.584, 4.584, 2.951], "volume_per_formula_unit_A3": 31.0, "mean_bond_A_and_coordination": {"Ti": [1.954, 6.0]}, "framework's_bonds": {"ideal": 48, "lost": 0, "new": 0}, "largest_shift_from_an_ideal_site_A": 0.0, "HSE06_gap_eV": 3.4}, "rutile GeO₂": {"space_group": "P4_2/mnm", "a_b_c_A": [4.404, 4.404, 2.875], "volume_per_formula_unit_A3": 27.87, "mean_bond_A_and_coordination": {"Ge": [1.887, 6.0]}, "framework's_bonds": {"ideal": 48, "lost": 0, "new": 0}, "largest_shift_from_an_ideal_site_A": 0.0, "HSE06_gap_eV": 3.77}}, "run_times": ["a search with the learned potential PET-MAD, 3 runs (24 to 48 atoms): 45 to 176 s each on 16 vCPUs (AMD EPYC).", "PBEsol relaxation in VASP, 3 runs (48 atoms): 1,070 to 2,200 s each on 32 vCPUs (AMD EPYC, Intel Xeon).", "PBEsol forces on displaced atoms in VASP, 13 runs (48 atoms): 810 to 3,628 s each on 32 vCPUs (AMD EPYC, Intel Xeon).", "r²SCAN+rVV10 relaxation in VASP, 2 runs (48 atoms): 3,065 to 4,091 s each on 32 vCPUs (AMD EPYC).", "PBEsol permittivity and Born charges by perturbation theory in VASP, 2 runs (48 atoms): 7,806 to 8,727 s each on 32 vCPUs (AMD EPYC).", "r²SCAN+rVV10 forces on displaced atoms in VASP, 10 runs (48 atoms): 1,528 to 3,031 s each on 32 vCPUs (AMD EPYC, Intel Xeon).", "r²SCAN+rVV10 forces on a crystal that slides across the grid in VASP, 4 runs (24 to 48 atoms): 154 to 1,544 s each on 16 vCPUs (Intel Xeon).", "r²SCAN+rVV10 relaxation under constant forces in VASP (48 atoms): 3,798 s on 32 vCPUs (AMD EPYC).", "r²SCAN+rVV10 levels on a fine mesh in VASP (48 atoms): 1,522 s on 32 vCPUs (Intel Xeon).", "PBEsol relaxation under constant forces in VASP (48 atoms): 1,677 s on 32 vCPUs (AMD EPYC).", "PBEsol levels on a fine mesh in VASP, 2 runs (48 atoms): 828 to 919 s each on 32 vCPUs (AMD EPYC).", "LDA relaxation in VASP, 2 runs (48 atoms): 1,244 to 2,078 s each on 32 vCPUs (AMD EPYC).", "LDA forces on displaced atoms in VASP, 6 runs (48 atoms): 1,488 to 2,352 s each on 32 vCPUs (AMD EPYC, Intel Xeon).", "LDA permittivity and Born charges by perturbation theory in VASP (48 atoms): 6,966 s on 32 vCPUs (AMD EPYC).", "LDA relaxation under constant forces in VASP (48 atoms): 2,161 s on 32 vCPUs (Intel Xeon).", "LDA levels on a fine mesh in VASP (48 atoms): 730 s on 32 vCPUs (AMD EPYC).", "HSE06 single point in VASP, 3 runs (24 to 48 atoms): 557 to 3,522 s each on 32 vCPUs (AMD EPYC, Intel Xeon).", "dielectric-dependent hybrid single point in VASP (48 atoms): 2,427 s on 32 vCPUs (Intel Xeon).", "PBEsol relaxation in VASP, 6 runs (24 atoms): 185 to 577 s each on 16 vCPUs (AMD EPYC, Intel Xeon).", "PBEsol forces on displaced atoms in VASP, 9 runs (24 atoms): 512 to 931 s each on 16 vCPUs (AMD EPYC, Intel Xeon).", "r²SCAN+rVV10 relaxation in VASP, 4 runs (24 atoms): 936 to 1,492 s each on 16 vCPUs (AMD EPYC, Intel Xeon).", "PBEsol permittivity and Born charges by perturbation theory in VASP, 2 runs (24 atoms): 937 to 1,226 s each on 16 vCPUs (AMD EPYC).", "r²SCAN+rVV10 forces on displaced atoms in VASP, 4 runs (24 atoms): 676 to 924 s each on 16 vCPUs (AMD EPYC, Intel Xeon).", "LDA relaxation in VASP, 2 runs (24 atoms): 311 to 877 s each on 16 vCPUs (AMD EPYC).", "LDA forces on displaced atoms in VASP, 2 runs (24 atoms): 286 to 407 s each on 16 vCPUs (AMD EPYC, Intel Xeon).", "PBEsol levels on a fine mesh in VASP, 2 runs (24 atoms): 126 to 295 s each on 16 vCPUs (AMD EPYC, Intel Xeon)."]}